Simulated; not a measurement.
{"formula": "Zn4SeS3", "space_group": "R3m", "property": "quasiparticle band gap", "method": {"name": "G₀W₀ from r²SCAN, without phonons or spin–orbit coupling, but for the values that name the coupling", "program": "dft", "known_error": "In our tests on 44 semiconductors without heavy atoms, none an oxide, G₀W₀ from r²SCAN missed the measured band gap by 0.15 eV on average, and was more often too wide."}, "notes": ["For the gap with spin–orbit coupling, each band edge is moved as the coupling moves it in r²SCAN.", "Excitons absorb light below this gap: by some tens of meV in a covalent semiconductor, by up to several tenths of an eV in an oxide, and by 1 to 4 eV where molecular ions or separate groups, such as NO₂⁻ or VO₄³⁻, hold them.", "The DFT code gives the quasiparticle levels, and our own scripts extrapolate them in plane waves and k-points and interpolate them onto a denser mesh of k-points."], "values": {"band_gap_eV": 3.1, "gap_type": "direct", "valence_top_at": "Γ", "conduction_bottom_at": "Γ", "least_direct_gap_eV": 3.1, "numerical_error_eV": 0.07, "quasiparticle_weight_at_valence_top": 0.79, "quasiparticle_weight_at_conduction_bottom": 0.81, "gap_between_the_same_states_in_r²SCAN_eV": 2.14, "gap_between_the_same_states_with_bare_exchange_eV": 9.0, "band_gap_with_spin_orbit_eV": 2.99, "least_direct_gap_with_spin_orbit_eV": 2.99}, "structure": {"cell": {"a": 3.859, "c": 37.837}, "sites": [["Zn", "3a", 0, 0, 0], ["Zn", "3a", 0, 0, 0.2445], ["Zn", "3a", 0, 0, 0.4963], ["Zn", "3a", 0, 0, 0.748], ["Se", "3a", 0, 0, 0.3092], ["S", "3a", 0, 0, 0.0615], ["S", "3a", 0, 0, 0.558], ["S", "3a", 0, 0, 0.8097]], "relaxed_in": "r²SCAN", "starting_structure": "a calculated one from the Alexandria database"}, "ground_state": {"method": "r²SCAN", "program": "dft", "energy_above_hull_meV_per_atom": 10, "band_gap_eV": 2.14, "magnetic_order": "none"}, "notes_on_the_results": {"notes": ["On 50 k-points, with the screening and the empty bands cut off at 100 eV, G₀W₀'s gap is an unconverged 3.01 eV. Extrapolating the mesh, from 16 and 50 points, changes that by +0.04 eV. Extrapolating the basis, by runs with harder PAW files and cutoffs of up to 260 eV on a coarser mesh, and by a remainder that is fitted to higher cutoffs in small cells, changes it by +0.06 eV. The numerical error is about ±0.07 eV, mostly from the basis."]}, "run_times": {"this_property": ["G₀W₀@r²SCAN quasiparticle energies with their ground state, 6 runs (8 atoms): from 4 s (4 k-points, 410 bands, 100 eV screening cutoff) to 59 s (50 k-points, 410 bands, 100 eV screening cutoff) on 4 vCPUs (AMD EPYC), summing to 1.9 min.", "r²SCAN single point with band energies (8 atoms, 100 k-points, bands at 8 k-points): 3 s on 4 vCPUs (AMD EPYC 9R45).", "r²SCAN+SOC single point with band energies (8 atoms, 100 k-points, with a search for the band edges over many further k-points): 10 s on 16 vCPUs (AMD EPYC).", "Together these used 11 vCPU-minutes."]}}